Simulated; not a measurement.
{"formula": "Sc5CuZn4", "space_group": "P4/mmm", "property": "relaxed structure and formation energy", "method": {"name": "r²SCAN", "program": "dft", "known_error": "On alloys and other crystals with few anions or none in our tests, it missed measured formation enthalpies by 0.05 eV per atom and volumes by 1.5% on average. Its competing phases and elements may have used any of our builds. Put on one zero, their energies agreed within 0.13 meV per atom in nine of ten, but about one magnetic run in fifty ended in another state."}, "notes": ["A learned potential took the relaxation's first steps, and DFT finished it. No distortion of lower symmetry was looked for, except any that an order of spins or orbitals brings, so the crystal may be unstable against one.", "The hull is built from a list of measured and predicted phases of these elements, in the same method. Most of those were relaxed by a learned potential and then loosely by DFT, which in a few left the potential's cell as it was.", "In our tests the cohesive energies of 22 transition metals missed by 0.4 eV per atom on average, and a compound carries its elements' errors in proportion.", "The states at the Fermi level are averaged over about 0.1 eV.", "A label such as Sc1 counts that element's sites, in the structure's order.", "The formation energy is relative to hcp Sc (ferromagnetic in r²SCAN, unlike the real metal; the moments lower that metal by about 40 meV per Sc atom), fcc Cu and hcp Zn.", "Our list of phases has no other structure of this formula, so none was compared."], "values": {"formation_energy_eV_per_atom": -0.379, "energy_above_hull_meV_per_atom": 1, "cohesive_energy_eV_per_atom": 3.37, "band_gap_eV": 0.0, "states_at_fermi_level_per_eV_per_atom": 0.72, "unenhanced_sommerfeld_coefficient_mJ_per_K2_per_mol_of_atoms": 1.7, "density_g_per_cm3": 5.03, "volume_Å3_per_atom": 18.17, "magnetic_order": "none", "dimensions_of_bonding": 3, "is_polar": false, "nearest_neighbours_Å": {"Sc–Cu": 2.82, "Sc–Zn": 2.87}, "neighbours": {"Sc1": "8 Zn at 2.88 Å and 6 Sc (4 at 3.30 and 2 at 3.37 Å)", "Sc2": "8 Zn (4 at 2.87 and 4 at 2.88 Å) and 6 Sc (4 at 3.30, 1 at 3.37 and 1 at 3.38 Å)", "Sc3": "4 Cu at 2.82 Å, 4 Zn at 2.89 Å and 6 Sc (1 at 3.16, 4 at 3.30 and 1 at 3.38 Å)", "Cu": "8 Sc at 2.82 Å, 2 Zn at 3.28 Å and 4 Cu at 3.30 Å", "Zn1": "8 Sc at 2.88 Å and 6 Zn (4 at 3.30, 1 at 3.35 and 1 at 3.38 Å)", "Zn2": "8 Sc (4 at 2.87 and 4 at 2.89 Å), 1 Cu at 3.28 Å and 5 Zn (4 at 3.30 and 1 at 3.35 Å)"}, "lowest_mixture_of_other_formulas": [{"formula": "ScZn", "space_group": "Pm-3m", "share_of_atoms": 0.8, "formation_energy_eV_per_atom": -0.407, "structure_is_from": "the Materials Project"}, {"formula": "ScCu", "space_group": "Pm-3m", "share_of_atoms": 0.2, "formation_energy_eV_per_atom": -0.27, "structure_is_from": "the Materials Project"}], "energy_above_that_mixture_meV_per_atom": 1}, "structure": {"cell": {"a": 3.304, "c": 16.643}, "sites": [["Sc", "1a", 0, 0, 0], ["Sc", "2g", 0, 0, 0.2023], ["Sc", "2g", 0, 0, 0.4051], ["Cu", "1d", 0.5, 0.5, 0.5], ["Zn", "2h", 0.5, 0.5, 0.1014], ["Zn", "2h", 0.5, 0.5, 0.3027]], "relaxed_in": "r²SCAN", "before_relaxation": {"source": "a calculated one from the Alexandria database", "space_group": "P4/mmm", "cell": {"a": 3.337, "c": 16.662}, "sites": [["Sc", "1a", 0, 0, 0], ["Sc", "2g", 0, 0, 0.2027], ["Sc", "2g", 0, 0, 0.4046], ["Cu", "1d", 0.5, 0.5, 0.5], ["Zn", "2h", 0.5, 0.5, 0.1016], ["Zn", "2h", 0.5, 0.5, 0.3024]]}}, "notes_on_the_results": {"notes": ["The relaxed crystal is itself among the listed phases, one from Alexandria.", "No lower state came from starting with parallel or opposed spins."]}, "run_times": {"relaxation_and_ground_state": ["The learned potential PET-MAD, first guess at the structure, which DFT may not use (10 atoms): 9 s on 4 vCPUs (Intel Xeon).", "r²SCAN single point, 7 runs (10 atoms): from 11 s (256 k-points, light settings) to 22 s (256 k-points, spin-polarised, light settings) on 4 vCPUs (AMD EPYC), summing to 1.9 min.", "r²SCAN single point, 4 runs (20 atoms, 128 k-points, spin-polarised, light settings): 13 to 22 s each on 16 vCPUs (AMD EPYC), summing to 67 s.", "r²SCAN relaxation (10 atoms, 256 k-points, 5 steps): 13 s on 16 vCPUs (AMD EPYC).", "r²SCAN single point with band energies (10 atoms, 288 k-points, bands at 141 k-points): 8 s on 16 vCPUs (AMD EPYC).", "Together these used 32 vCPU-minutes."]}}